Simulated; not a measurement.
{"material": "P-62m TaN(10-11) on Pm-3m Ni₃Si(110)", "family": "joints between two conductors", "design": {"substrate": "Ni3Si", "film": "TaN", "fit": 1}, "method": "One abrupt interface between two stoichiometric slabs in vacuum, at 0 K, with the film strained to the substrate. Indices are on the axes of each space group's standard setting. Each crystal was relaxed beforehand in r²SCAN+rVV10 in VASP. The learned potential PET-MAD ranked its faces and endings, and with D3 chose the arrangement, and but for magnetic metals and some other magnets set the film's thinning and inner displacements and each slab's far face, which DFT holds as they are. r²SCAN+rVV10 in our DFT code (PAW, 480 eV, dipole correction) relaxed up to 6 Å on each side of the interface, and the same atoms of each slab alone, for up to three pairs of endings. The values are those of the pair with the highest work of separation less the cost of its two cuts, which is the potential's less what the bare slabs gain in DFT.", "check_against_measurements": {"summary": "The works were compared with published values for 30 pairs. The 6 pairs of solid elements, whose values rest on estimated surface energies, were 0.27 J/m² off (root mean square), but the 24 of a metal on a carbide, nitride or boride, mostly measured as liquid drops and then raised by 28% (the median by which the solid metals' calculated surface energies exceed their liquids' measured surface tensions), were 1.3 J/m² too high on average, and their differences hardly beat predicting none (1.15 against 1.26 J/m²). The work functions of 41 faces, nearly all of elements, were 0.31 eV off, and 0.11 eV too low on average. Works between other compounds, and the distance, are unchecked. About a fifth of the library was added after this comparison: most of its magnets, ordered alloys and semimetals, every crystal of over 24 atoms, and those with Pr, Nd or a noble gas.", "properties": {"work of separation": {"bar": "missed, with an error in a change of 1.18 J/m², against a bar of 0.45 and 1.44 for predicting no change", "least_change_taken_as_resolved": "1.45 J/m²"}, "contact potential": {"bar": "missed, with an error in a change of 0.41 eV, against a bar of 0.30 and 0.82 for predicting no change", "least_change_taken_as_resolved": "0.45 eV"}}}, "warnings": ["Nothing tests how far the two crystals would react in time, or whether this interface could be grown. Other faces, endings or oxygen contents can give very different values."], "substrate": {"formula": "Ni3Si", "space_group": "Pm-3m", "lattice_lengths_A": [3.458, 3.458, 3.458], "face": "(110)", "cells_in_the_ending": 1, "outer_planes_before_relaxing": "Ni₂, NiSi at 1.2 Å, Ni₂ at 2.4 Å", "on_the_relaxed_bare_face": "each element's outermost atom lies at a depth of 0.0 Å for Ni and 1.1 Å for Si", "bare_work_function_eV": 4.46}, "film": {"formula": "TaN", "space_group": "P-62m", "lattice_lengths_A": [5.193, 5.193, 2.905], "face": "(10-11)", "cells_in_the_ending": 1, "outer_planes_before_relaxing": "N, Ta at 0.6 Å, TaN at 1.0 Å, Ta at 1.4 Å", "on_the_relaxed_bare_face": "each element's outermost atom lies at a depth of 0.0 Å for N and 0.5 Å for Ta", "note": "The lattice lengths are the unstrained crystal's, and the bare levels the strained film's.", "bare_work_function_eV": 4.09}, "fit": "3 cells of TaN(10-11) on 5 of Ni₃Si(110), with [2-1-1-3] along [1-11], in 84.5 Å² and 190 atoms; the film is strained by +4.9% and −3.3% in the plane and −0.1% along its normal", "values": {"work_of_separation_J_per_m2": 3.89, "shortest_distance_across_A": 1.88, "contact_potential_eV": -0.37}, "standard_errors": {}, "definitions": {"work_of_separation_J_per_m2": "The energy to part the interface into two relaxed slabs, with the film still strained.", "shortest_distance_across_A": "The shortest distance between an atom of the substrate and one of the film.", "contact_potential_eV": "The film's work function less the substrate's, on the bare faces that join."}, "search": ["the learned potential PET-MAD, with D3's dispersion, relaxed 32 placings of 3 pairs of endings, and has a work of separation of 3.86 J/m² for this one", "Ni₃Si ends, before relaxing and in one cell of its face, in Ni₂, NiSi at 1.2 Å, Ni₂ at 2.4 Å", "TaN ends, before relaxing and in one cell of its face, in N, Ta at 0.6 Å, TaN at 1.0 Å, Ta at 1.4 Å"], "other_endings": ["in the same DFT with Ni₃Si ending in Ni, NiSi at 1.2 Å, Ni₂ at 2.4 Å (the cut goes through a plane of Ni₂, and leaves it partly filled, with Ni), which ranks 0.54 J/m² behind: contact potential +0.07 eV and work of separation 3.60 J/m², with a bare work function of 4.02 eV for Ni₃Si and N–Ni nearest across (its joined cell's furthest atom, of Ni, moved 1.41 Å; less sure, for a rearranged joined cell and a rearranged bare slab)", "in the same DFT with Ni₃Si ending in NiSi, Ni₂ at 1.2 Å, NiSi at 2.4 Å, which ranks 1.24 J/m² behind: contact potential −0.60 eV and work of separation 2.65 J/m², with a bare work function of 4.69 eV for Ni₃Si and N–Ni nearest across (its joined cell's furthest atom, of Ni, moved 0.92 Å)"], "bonding": "shortest distance across 1.88 Å (N–Ni, the film's atom first); contacts within 1.17 times their covalent radii and 0.7 Å of both atoms' shortest: N–Ni 8.3 per nm² at 1.88–2.16 Å, Ta–Ni 17.7 per nm² at 2.34–3.19 Å, Ta–Si 1.2 per nm² at 3.24 Å", "structure": {"cell_A": [[3.458, 4.89, 0.0], [-10.374, 9.78, 0.0], [0.0, 0.0, 38.4]], "symbols": "Ni Si Ni Ni Ni Si Ni Ni Ni Si Ni Ni Ni Si Ni Ni Ni Si Ni Ni Ni Si Ni Ni Ni Si Ni Ni Ni Si Ni Ni Ni Si Ni Ni Ni Si Ni Ni Ni Si Ni Ni Ni Si Ni Ni Ni Si Ni Ni Ni Si Ni Ni Ni Si Ni Ni Ni Si Ni Ni Ni Si Ni Ni Ni Si Ni Ni Ni Si Ni Ni Ni Si Ni Ni Ni Si Ni Ni Ni Si Ni Ni Ni Si Ni Ni Ni Si Ni Ni Ni Si Ni Ni N Ta Ta N Ta N N Ta Ta N Ta N N Ta Ta N Ta N N Ta Ta N Ta N N Ta Ta N Ta N N Ta Ta N Ta N N Ta Ta N Ta N N Ta Ta N Ta N N Ta Ta N Ta N N Ta Ta N Ta N N Ta Ta N Ta N N Ta Ta N Ta N N Ta Ta N Ta N N Ta Ta N Ta N N Ta Ta N Ta N", "substrate_atoms": 100, "positions_from_the_learned_potential_A": [[-6.92, 9.78, 7.42], [-6.92, 12.23, 7.51], [-8.65, 8.55, 8.52], [-5.19, 11.01, 8.52], [-6.92, 12.23, 9.83], [-6.91, 9.78, 9.78], [-5.19, 11.0, 11.0], [-8.65, 8.56, 11.01], [-6.92, 9.78, 12.23], [-6.92, 12.23, 12.23], [-8.66, 8.53, 13.43], [-5.18, 10.98, 13.48], [-6.93, 12.15, 14.7], [-6.93, 9.76, 14.65], [-5.16, 10.99, 16.02], [-8.69, 8.55, 15.83], [-7.06, 9.88, 16.95], [-6.96, 12.22, 17.17], [-8.45, 8.32, 18.22], [-5.64, 10.92, 18.63], [-3.46, 4.89, 7.42], [-3.46, 7.34, 7.51], [-1.73, 8.55, 8.52], [-1.73, 6.12, 8.52], [-3.46, 7.34, 9.83], [-3.46, 4.89, 9.78], [-1.73, 6.11, 11.0], [-1.73, 8.56, 11.01], [-3.46, 4.89, 12.23], [-3.46, 7.34, 12.23], [-1.73, 8.56, 13.44], [-1.72, 6.12, 13.43], [-3.48, 7.33, 14.66], [-3.45, 4.91, 14.64], [-1.69, 6.18, 15.84], [-1.8, 8.62, 15.88], [-3.42, 4.89, 16.97], [-3.34, 7.38, 17.06], [-1.48, 8.43, 18.25], [-1.67, 6.12, 18.21], [-3.46, 9.78, 7.42], [-6.92, 7.34, 7.51], [-5.19, 8.55, 8.52], [-5.19, 6.12, 8.52], [-6.92, 7.34, 9.83], [-3.46, 9.78, 9.78], [-5.19, 6.11, 11.0], [-5.19, 8.56, 11.01], [-3.46, 9.78, 12.23], [-6.92, 7.34, 12.23], [-5.2, 8.55, 13.46], [-5.2, 6.1, 13.46], [-6.92, 7.34, 14.68], [-3.48, 9.79, 14.7], [-5.23, 6.1, 15.93], [-5.14, 8.56, 15.97], [-3.51, 9.74, 17.65], [-6.93, 7.16, 17.04], [-5.81, 8.53, 18.33], [-4.91, 6.3, 18.3], [-0.0, 0.0, 7.42], [0.0, 2.45, 7.51], [1.73, 3.66, 8.52], [-8.65, 11.01, 8.52], [-0.0, 2.45, 9.83], [-10.37, 9.78, 9.78], [-8.65, 11.0, 11.0], [1.73, 3.67, 11.01], [0.0, 0.0, 12.23], [-0.0, 2.45, 12.23], [1.76, 3.66, 13.42], [-8.65, 10.98, 13.43], [0.0, 2.48, 14.58], [-6.92, 14.65, 14.66], [-8.78, 11.02, 15.84], [1.74, 3.67, 15.84], [-6.95, 14.57, 17.14], [-0.03, 2.48, 17.0], [1.58, 3.62, 18.27], [-8.8, 11.07, 18.26], [-0.0, 4.89, 7.42], [0.0, 7.34, 7.51], [-1.73, 3.66, 8.52], [1.73, 6.12, 8.52], [-0.0, 7.34, 9.83], [0.0, 4.89, 9.78], [1.73, 6.11, 11.0], [-1.73, 3.67, 11.01], [-0.0, 4.89, 12.23], [-0.0, 7.34, 12.23], [-1.74, 3.67, 13.4], [1.73, 6.11, 13.45], [0.02, 7.37, 14.68], [0.03, 4.92, 14.62], [1.82, 6.15, 15.9], [-1.67, 3.73, 15.77], [0.08, 4.98, 17.01], [0.16, 7.33, 17.1], [-1.6, 3.71, 18.14], [1.76, 6.16, 18.42], [-4.52, 6.45, 30.98], [-2.11, 9.74, 30.4], [-2.79, 6.16, 30.11], [-1.85, 4.38, 30.25], [0.15, 7.82, 29.79], [-1.98, 7.86, 29.26], [-5.87, 5.81, 28.64], [-3.52, 8.9, 28.12], [-4.09, 5.5, 27.72], [-3.27, 3.6, 27.74], [-1.32, 7.03, 27.34], [-3.37, 7.16, 26.78], [-1.49, 5.1, 26.24], [-2.62, 3.29, 25.69], [-2.05, 9.68, 25.27], [-1.22, 7.79, 25.29], [-2.71, 6.3, 24.9], [-4.77, 6.45, 24.37], [-2.89, 4.37, 23.81], [-0.56, 7.45, 23.25], [-3.43, 8.95, 22.87], [-2.61, 7.06, 22.88], [-4.12, 5.59, 22.49], [-2.72, 10.65, 21.97], [-0.86, 8.53, 21.42], [-2.02, 6.69, 20.82], [-2.57, 3.24, 20.42], [-4.04, 6.32, 20.43], [-2.1, 9.72, 20.14], [-1.76, 4.93, 19.65], [-6.83, 11.34, 30.98], [-7.88, 9.74, 30.4], [-5.1, 11.05, 30.11], [-4.16, 9.27, 30.25], [-5.61, 7.82, 29.79], [-7.74, 7.86, 29.26], [-8.18, 10.7, 28.64], [-9.29, 8.9, 28.12], [-6.39, 10.39, 27.72], [-5.58, 8.49, 27.74], [-7.08, 7.03, 27.34], [-5.68, 12.05, 26.78], [-3.79, 9.99, 26.24], [-4.92, 8.18, 25.69], [-7.82, 9.68, 25.27], [-6.98, 7.79, 25.29], [-5.01, 11.2, 24.89], [-7.07, 11.34, 24.36], [-5.17, 9.28, 23.82], [-6.31, 7.48, 23.27], [-9.21, 8.97, 22.84], [-4.9, 12.0, 22.85], [-6.39, 10.49, 22.49], [-8.45, 10.62, 21.91], [-6.49, 8.55, 21.42], [-4.28, 11.69, 20.81], [-4.75, 8.22, 20.42], [-6.28, 11.29, 20.48], [-7.68, 9.73, 20.1], [-4.04, 9.96, 19.58], [1.24, 6.45, 30.98], [0.19, 4.85, 30.4], [-0.49, 1.27, 30.11], [-6.46, 14.16, 30.25], [-7.92, 12.71, 29.79], [0.32, 2.97, 29.26], [-0.11, 5.81, 28.64], [-1.22, 4.01, 28.12], [1.67, 5.5, 27.72], [2.49, 3.6, 27.74], [0.99, 2.14, 27.34], [-1.06, 2.27, 26.78], [-9.56, 9.99, 26.24], [-7.23, 13.07, 25.69], [0.25, 4.79, 25.27], [1.09, 2.9, 25.29], [-0.4, 1.41, 24.88], [1.0, 6.43, 24.34], [2.88, 4.37, 23.79], [1.76, 2.58, 23.23], [-1.16, 4.04, 22.83], [-0.29, 2.17, 22.82], [1.67, 5.56, 22.43], [-0.4, 5.7, 21.91], [1.55, 3.62, 21.33], [0.35, 1.82, 20.74], [-7.09, 13.14, 20.22], [1.77, 6.3, 20.4], [0.23, 4.79, 20.04], [-9.64, 9.91, 19.54]], "relaxed_positions_A": [[-6.92, 9.78, 7.42], [-6.92, 12.23, 7.51], [-8.65, 8.55, 8.52], [-5.19, 11.01, 8.52], [-6.92, 12.23, 9.83], [-6.91, 9.78, 9.78], [-5.19, 11.0, 11.0], [-8.65, 8.56, 11.01], [-6.92, 9.78, 12.23], [-6.92, 12.23, 12.23], [-8.66, 8.52, 13.43], [-5.2, 10.98, 13.49], [-6.94, 12.14, 14.71], [-6.93, 9.73, 14.65], [-5.18, 10.96, 16.02], [-8.7, 8.53, 15.84], [-7.08, 9.87, 16.97], [-6.97, 12.19, 17.19], [-8.47, 8.27, 18.22], [-5.67, 10.88, 18.66], [-3.46, 4.89, 7.42], [-3.46, 7.34, 7.51], [-1.73, 8.55, 8.52], [-1.73, 6.12, 8.52], [-3.46, 7.34, 9.83], [-3.46, 4.89, 9.78], [-1.73, 6.11, 11.0], [-1.73, 8.56, 11.01], [-3.46, 4.89, 12.23], [-3.46, 7.34, 12.23], [-1.72, 8.56, 13.46], [-1.71, 6.13, 13.44], [-3.48, 7.34, 14.67], [-3.44, 4.91, 14.65], [-1.72, 6.17, 15.85], [-1.79, 8.6, 15.9], [-3.4, 4.89, 17.03], [-3.35, 7.35, 17.11], [-1.54, 8.46, 18.26], [-1.6, 6.17, 18.24], [-3.46, 9.78, 7.42], [-6.92, 7.34, 7.51], [-5.19, 8.55, 8.52], [-5.19, 6.12, 8.52], [-6.92, 7.34, 9.83], [-3.46, 9.78, 9.78], [-5.19, 6.11, 11.0], [-5.19, 8.56, 11.01], [-3.46, 9.78, 12.23], [-6.92, 7.34, 12.23], [-5.2, 8.56, 13.48], [-5.19, 6.11, 13.44], [-6.93, 7.31, 14.68], [-3.51, 9.76, 14.71], [-5.22, 6.06, 15.87], [-5.18, 8.5, 16.02], [-3.65, 9.67, 17.68], [-6.95, 7.11, 17.01], [-5.96, 8.48, 18.42], [-5.06, 6.29, 18.19], [-0.0, 0.0, 7.42], [0.0, 2.45, 7.51], [1.73, 3.66, 8.52], [-8.65, 11.01, 8.52], [-0.0, 2.45, 9.83], [-10.37, 9.78, 9.78], [-8.65, 11.0, 11.0], [1.73, 3.67, 11.01], [0.0, 0.0, 12.23], [0.0, 2.45, 12.23], [1.77, 3.66, 13.42], [-8.64, 10.98, 13.44], [0.01, 2.49, 14.57], [-6.92, 14.63, 14.66], [-8.81, 11.01, 15.86], [1.75, 3.67, 15.86], [-6.94, 14.53, 17.2], [-0.01, 2.48, 17.0], [1.55, 3.64, 18.31], [-8.79, 11.1, 18.3], [-0.0, 4.89, 7.42], [0.0, 7.34, 7.51], [-1.73, 3.66, 8.52], [1.73, 6.12, 8.52], [-0.0, 7.34, 9.83], [0.0, 4.89, 9.78], [1.73, 6.11, 11.0], [-1.73, 3.67, 11.01], [0.0, 4.89, 12.23], [0.0, 7.34, 12.23], [-1.75, 3.68, 13.41], [1.72, 6.11, 13.46], [0.02, 7.36, 14.72], [0.03, 4.91, 14.62], [1.86, 6.14, 15.91], [-1.66, 3.72, 15.81], [0.1, 5.03, 16.99], [0.18, 7.37, 17.15], [-1.5, 3.73, 18.17], [1.79, 6.17, 18.45], [-4.52, 6.47, 31.01], [-2.11, 9.76, 30.43], [-2.79, 6.19, 30.14], [-1.85, 4.41, 30.27], [0.16, 7.85, 29.82], [-1.98, 7.88, 29.28], [-5.87, 5.84, 28.66], [-3.52, 8.92, 28.14], [-4.08, 5.52, 27.75], [-3.26, 3.62, 27.77], [-1.31, 7.06, 27.37], [-3.36, 7.19, 26.81], [-1.48, 5.12, 26.27], [-2.61, 3.32, 25.72], [-2.05, 9.7, 25.3], [-1.21, 7.81, 25.32], [-2.69, 6.32, 24.93], [-4.75, 6.47, 24.4], [-2.88, 4.39, 23.86], [-0.54, 7.48, 23.28], [-3.42, 8.99, 22.91], [-2.58, 7.09, 22.93], [-4.09, 5.61, 22.52], [-2.68, 10.67, 22.0], [-0.82, 8.56, 21.45], [-1.98, 6.71, 20.85], [-2.55, 3.29, 20.44], [-3.97, 6.38, 20.53], [-2.02, 9.78, 20.14], [-1.71, 4.96, 19.67], [-6.82, 11.36, 31.01], [-7.87, 9.76, 30.43], [-5.09, 11.08, 30.14], [-4.15, 9.3, 30.27], [-5.61, 7.85, 29.82], [-7.74, 7.88, 29.28], [-8.17, 10.73, 28.66], [-9.28, 8.92, 28.14], [-6.39, 10.41, 27.75], [-5.57, 8.51, 27.77], [-7.08, 7.06, 27.37], [-5.67, 12.08, 26.81], [-3.79, 10.01, 26.27], [-4.92, 8.21, 25.72], [-7.81, 9.7, 25.3], [-6.98, 7.81, 25.32], [-5.0, 11.22, 24.92], [-7.05, 11.36, 24.38], [-5.17, 9.3, 23.86], [-6.29, 7.51, 23.29], [-9.2, 8.99, 22.87], [-4.88, 12.0, 22.87], [-6.37, 10.51, 22.5], [-8.42, 10.65, 21.95], [-6.49, 8.57, 21.46], [-4.24, 11.71, 20.81], [-4.73, 8.28, 20.45], [-6.25, 11.3, 20.5], [-7.68, 9.73, 20.1], [-3.96, 9.97, 19.64], [1.24, 6.47, 31.01], [0.2, 4.87, 30.43], [-0.48, 1.3, 30.14], [-6.46, 14.19, 30.27], [-7.91, 12.74, 29.82], [0.33, 2.99, 29.28], [-0.11, 5.84, 28.66], [-1.21, 4.03, 28.14], [1.68, 5.52, 27.75], [2.5, 3.62, 27.77], [0.99, 2.17, 27.37], [-1.06, 2.3, 26.81], [-9.55, 10.01, 26.27], [-7.22, 13.1, 25.72], [0.26, 4.81, 25.3], [1.09, 2.92, 25.32], [-0.39, 1.43, 24.91], [1.02, 6.46, 24.37], [2.89, 4.39, 23.83], [1.77, 2.61, 23.25], [-1.15, 4.07, 22.87], [-0.27, 2.19, 22.87], [1.68, 5.58, 22.46], [-0.38, 5.73, 21.96], [1.54, 3.66, 21.38], [0.36, 1.83, 20.77], [-7.09, 13.16, 20.28], [1.8, 6.34, 20.44], [0.27, 4.83, 20.05], [-9.64, 9.93, 19.61]], "largest_force_eV_per_A": 0.065}, "run_times": ["structure search with the learned potential PET-MAD and D3 (190 atoms): 382 s on 16 vCPUs (AMD EPYC).", "r²SCAN+rVV10 relaxation of a slab in our DFT code, 7 runs (90 to 190 atoms): 101 to 1,511 s each on 16 vCPUs (AMD EPYC, Intel Xeon).", "r²SCAN+rVV10 single point of a slab in our DFT code, 7 runs (90 to 190 atoms): 57 to 456 s each on 16 vCPUs (AMD EPYC, Intel Xeon)."]}